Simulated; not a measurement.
{"material": "amorphous Sn₀.₆Hf₀.₄O₁.₄₅N₀.₃₆ on GaN", "family": "amorphous insulators on GaN and silicon carbide", "design": {"channel": "GaN", "host": "Sn", "guest": "Hf", "share": 0.4, "nitrogen": 0.2}, "what": "one cell of amorphous Sn₀.₆Hf₀.₄O₁.₄₅N₀.₃₆", "formula": "Hf15Sn23N14O55", "method": "Quenched from the melt with the learned potential PET-MAD, which also gave the vibrations, and relaxed with its cell in r²SCAN (our DFT code). The gap with vibrations is from one snapshot, so its difference from the gap at rest is noisy. A gap is at Γ. It passes over one filled level for every 20 anions, and up to as many empty ones that are spread over fewer than ten atoms. The optical permittivity is from r²SCAN in VASP.", "check_against_measurements": {"summary": "Barriers for holes were compared with 18 photoemission values from three groups, mostly of simple oxides on GaN. A change of insulator within one group's values was 0.63 eV off, against 1.03 eV for predicting no change, but among the metal oxides alone it was hardly better than predicting no change. Barriers for electrons failed the same check (1.6 eV off, no better than no change), and oxynitrides, the interface's own dipole and the other properties are unchecked.", "properties": {"barrier for holes": {"bar": "missed, with an error in a change of 0.63 eV, where 0.5 was allowed and predicting no change gives 1.03", "least_change_taken_as_resolved": "0.65 eV"}}, "failed": {"barrier for electrons": "an error in a change of 1.63 eV, against a bar of 0.50 and 1.60 for predicting no change"}}, "caveats": ["By our own rule, a cell is partly crystallised if its cations' strongest Bragg peak is over half a perfect crystal's. Glassy ones have 0.15 to 0.4 of it, and some lie between.", "The hybrid's gaps of these glasses can miss those of real films by about 2 eV either way. Silica's is 9.9 eV against a measured 8.9 (Afanas'ev and Stesmans, 2000), and MgO's barriers on GaN are 2.3 eV for holes and 0.1 for electrons, against a measured 1.2 and 2.8 (Supardan and colleagues, 2019)."], "caution": "Some of these results are doubtful; see the notes after them.", "quench_ps": 14.1, "partly_crystallised": true, "density_g_cm3": 7.758, "optical_permittivity_zz": 4.838, "gap_ev": {"r2scan": 1.852, "hse06": 2.667, "dielectric_dependent_pbe0": 3.046, "dielectric_dependent_pbe0_with_vibrations": 3.092}, "cations": {"Hf": {"anions_around": 6.533, "median_bond_angstrom": 2.151}, "Sn": {"anions_around": 5.565, "median_bond_angstrom": 2.092}}, "largest_force_left_ev_angstrom": 0.056, "structure_from_learned_potential": {"lattice_angstrom": [[11.165, 0.0, 0.0], [0.0, 11.165, 0.0], [0.0, 0.0, 11.165]], "sites_fractional": [["Hf", 0.3337, 0.503, 0.6224], ["O", 0.0534, 0.47, 0.4053], ["O", 0.7259, 0.7924, 0.6375], ["Hf", 0.3685, 0.3074, 0.9135], ["O", 0.4829, 0.5972, 0.7118], ["O", 0.6604, 0.576, 0.9462], ["O", 0.0255, 0.9318, 0.9792], ["Sn", 0.0854, 0.0787, 0.3746], ["O", 0.7326, 0.2625, 0.2926], ["O", 0.2388, 0.1582, 0.3507], ["O", 0.6759, 0.7077, 0.1396], ["O", 0.8864, 0.1546, 0.0761], ["O", 0.1446, 0.4389, 0.6401], ["N", 0.2487, 0.9405, 0.7094], ["Sn", 0.3246, 0.667, 0.9], ["Hf", 0.3845, 0.2313, 0.4078], ["Sn", 0.8925, 0.2906, 0.1985], ["O", 0.2346, 0.8331, 0.9187], ["Hf", 0.07, 0.6067, 0.6841], ["Sn", 0.7314, 0.2074, 0.9488], ["O", 0.522, 0.9346, 0.9933], ["Hf", 0.3783, 0.9586, 0.8669], ["Sn", 0.1846, 0.9463, 0.081], ["Sn", 0.8427, 0.6371, 0.8637], ["O", 0.5327, 0.8729, 0.2786], ["O", 0.4083, 0.326, 0.0898], ["O", 0.6056, 0.1654, 0.0749], ["Sn", 0.9355, 0.1265, 0.6797], ["N", 0.6472, 0.3444, 0.6462], ["O", 0.7386, 0.7875, 0.8942], ["O", 0.4606, 0.7825, 0.8426], ["N", 0.6049, 0.0271, 0.6933], ["Sn", 0.2347, 0.1257, 0.6955], ["Hf", 0.7389, 0.5315, 0.1101], ["O", 0.2104, 0.5845, 0.016], ["Sn", 0.0241, 0.8048, 0.2728], ["O", 0.2272, 0.4497, 0.1998], ["N", 0.9075, 0.9462, 0.6917], ["N", 0.8748, 0.7284, 0.3682], ["Sn", 0.0687, 0.5209, 0.0995], ["Hf", 0.0767, 0.8974, 0.8011], ["O", 0.9518, 0.5043, 0.7868], ["Hf", 0.528, 0.0148, 0.1586], ["Sn", 0.5781, 0.7548, 0.9875], ["Sn", 0.5437, 0.5474, 0.35], ["Sn", 0.3586, 0.8041, 0.2687], ["O", 0.926, 0.6313, 0.5737], ["Hf", 0.3779, 0.5131, 0.1131], ["N", 0.5685, 0.4857, 0.1773], ["O", 0.763, 0.9199, 0.4351], ["Sn", 0.8615, 0.976, 0.0615], ["Sn", 0.8206, 0.3993, 0.7056], ["Hf", 0.8874, 0.5498, 0.4055], ["O", 0.6242, 0.7016, 0.408], ["Sn", 0.5698, 0.2982, 0.1901], ["O", 0.4227, 0.6983, 0.0636], ["O", 0.2534, 0.8717, 0.4009], ["O", 0.2267, 0.6359, 0.5189], ["O", 0.2842, 0.3944, 0.4554], ["O", 0.2461, 0.6268, 0.7433], ["N", 0.7687, 0.0318, 0.9164], ["O", 0.1991, 0.3237, 0.8892], ["N", 0.8741, 0.2573, 0.8129], ["O", 0.7075, 0.9704, 0.1784], ["N", 0.3917, 0.1427, 0.8092], ["O", 0.2724, 0.0565, 0.9756], ["N", 0.375, 0.6224, 0.2867], ["O", 0.9016, 0.5915, 0.0286], ["O", 0.5196, 0.3604, 0.3719], ["Sn", 0.073, 0.3314, 0.507], ["N", 0.4181, 0.4983, 0.9269], ["O", 0.1803, 0.7958, 0.1797], ["Sn", 0.5243, 0.2049, 0.6935], ["O", 0.5854, 0.2942, 0.8691], ["O", 0.9942, 0.7272, 0.818], ["O", 0.8629, 0.4736, 0.2371], ["O", 0.9902, 0.2333, 0.3451], ["O", 0.7517, 0.3542, 0.0588], ["O", 0.7306, 0.5549, 0.7381], ["O", 0.7152, 0.4902, 0.428], ["O", 0.349, 0.9527, 0.1705], ["O", 0.8945, 0.3838, 0.543], ["O", 0.8067, 0.1604, 0.544], ["O", 0.5686, 0.1689, 0.4827], ["O", 0.0127, 0.9187, 0.4255], ["Hf", 0.8994, 0.8132, 0.5412], ["Sn", 0.2609, 0.8174, 0.5681], ["O", 0.3649, 0.1763, 0.5763], ["N", 0.0797, 0.1071, 0.8074], ["O", 0.441, 0.8102, 0.569], ["N", 0.0879, 0.1569, 0.5616], ["Hf", 0.7191, 0.8174, 0.2831], ["O", 0.4767, 0.156, 0.2644], ["Sn", 0.7379, 0.9271, 0.7748], ["Hf", 0.2185, 0.539, 0.3533], ["Sn", 0.6937, 0.3116, 0.4668], ["Hf", 0.5642, 0.4758, 0.8102], ["N", 0.0189, 0.3482, 0.0758], ["O", 0.0662, 0.6205, 0.2544], ["O", 0.4708, 0.5526, 0.5112], ["O", 0.8835, 0.8353, 0.1658], ["Hf", 0.5688, 0.7003, 0.5865], ["O", 0.0822, 0.7919, 0.6253], ["O", 0.064, 0.0014, 0.2111], ["Sn", 0.6756, 0.035, 0.5276], ["Sn", 0.04, 0.251, 0.9237], ["O", 0.4118, 0.3716, 0.7249]]}, "structure_after_r2scan": {"lattice_angstrom": [[10.728, 0.098, -0.202], [0.098, 11.334, -0.193], [-0.202, -0.193, 11.422]], "sites_fractional": [["Hf", 0.334, 0.506, 0.6225], ["O", 0.0501, 0.4753, 0.41], ["O", 0.7245, 0.7921, 0.6443], ["Hf", 0.3679, 0.3169, 0.9057], ["O", 0.483, 0.6007, 0.7077], ["O", 0.6647, 0.5817, 0.9445], ["O", 0.0193, 0.9403, 0.9762], ["Sn", 0.0764, 0.081, 0.3813], ["O", 0.7389, 0.2664, 0.288], ["O", 0.2493, 0.1249, 0.3712], ["O", 0.6787, 0.7068, 0.1406], ["O", 0.8837, 0.1536, 0.0832], ["O", 0.1453, 0.4436, 0.6395], ["N", 0.2496, 0.9387, 0.7027], ["Sn", 0.3176, 0.6706, 0.9051], ["Hf", 0.3883, 0.2253, 0.4098], ["Sn", 0.8986, 0.295, 0.1963], ["O", 0.2312, 0.8371, 0.913], ["Hf", 0.0644, 0.607, 0.6831], ["Sn", 0.7305, 0.2048, 0.9536], ["O", 0.519, 0.9349, 0.0028], ["Hf", 0.3776, 0.9616, 0.872], ["Sn", 0.178, 0.952, 0.0836], ["Sn", 0.844, 0.6385, 0.8661], ["O", 0.5328, 0.8716, 0.2762], ["O", 0.407, 0.3346, 0.0774], ["O", 0.6018, 0.1658, 0.0753], ["Sn", 0.9378, 0.1294, 0.6783], ["N", 0.6464, 0.3361, 0.637], ["O", 0.7398, 0.7901, 0.8972], ["O", 0.4593, 0.7817, 0.8504], ["N", 0.607, 0.0335, 0.6918], ["Sn", 0.2401, 0.1219, 0.6895], ["Hf", 0.739, 0.5293, 0.1062], ["O", 0.2078, 0.5856, 0.0195], ["Sn", 0.0406, 0.8073, 0.2837], ["O", 0.2329, 0.4463, 0.2014], ["N", 0.9048, 0.9519, 0.6904], ["N", 0.8879, 0.7309, 0.3687], ["Sn", 0.069, 0.5181, 0.1027], ["Hf", 0.0755, 0.9006, 0.7993], ["O", 0.9562, 0.5064, 0.7873], ["Hf", 0.5234, 0.0186, 0.1639], ["Sn", 0.5807, 0.7586, 0.9914], ["Sn", 0.5465, 0.5418, 0.3512], ["Sn", 0.3581, 0.7948, 0.25], ["O", 0.913, 0.632, 0.5721], ["Hf", 0.3779, 0.516, 0.1119], ["N", 0.5733, 0.4827, 0.1807], ["O", 0.7527, 0.9105, 0.4428], ["Sn", 0.8596, 0.9771, 0.0715], ["Sn", 0.8217, 0.3963, 0.7068], ["Hf", 0.8829, 0.5555, 0.4057], ["O", 0.6351, 0.6931, 0.4106], ["Sn", 0.5649, 0.2989, 0.1901], ["O", 0.4211, 0.707, 0.0707], ["O", 0.2277, 0.8309, 0.3848], ["O", 0.2248, 0.6313, 0.5224], ["O", 0.2747, 0.3817, 0.4553], ["O", 0.2437, 0.6284, 0.746], ["N", 0.7588, 0.0284, 0.9247], ["O", 0.1918, 0.3359, 0.883], ["N", 0.8703, 0.2555, 0.8136], ["O", 0.71, 0.9744, 0.1902], ["N", 0.3924, 0.1456, 0.8135], ["O", 0.2717, 0.0535, 0.9815], ["N", 0.3767, 0.6206, 0.284], ["O", 0.9063, 0.5899, 0.0265], ["O", 0.5158, 0.3581, 0.366], ["Sn", 0.0804, 0.3351, 0.5059], ["N", 0.4191, 0.5086, 0.9271], ["O", 0.1751, 0.7962, 0.1601], ["Sn", 0.5277, 0.2082, 0.703], ["O", 0.5899, 0.3024, 0.8661], ["O", 0.9887, 0.7324, 0.8122], ["O", 0.8697, 0.4803, 0.2333], ["O", 0.0012, 0.2421, 0.3444], ["O", 0.755, 0.3556, 0.0554], ["O", 0.7276, 0.5526, 0.7393], ["O", 0.7171, 0.4792, 0.4286], ["O", 0.3429, 0.9551, 0.1802], ["O", 0.8952, 0.3743, 0.5483], ["O", 0.8107, 0.1509, 0.5358], ["O", 0.5749, 0.1585, 0.4516], ["O", 0.0075, 0.9291, 0.4322], ["Hf", 0.8953, 0.814, 0.5433], ["Sn", 0.2549, 0.8135, 0.5602], ["O", 0.3792, 0.1788, 0.5803], ["N", 0.0857, 0.1069, 0.8064], ["O", 0.441, 0.8072, 0.5594], ["N", 0.0891, 0.1639, 0.5642], ["Hf", 0.7245, 0.8186, 0.2826], ["O", 0.4591, 0.1655, 0.2494], ["Sn", 0.7393, 0.928, 0.7784], ["Hf", 0.2207, 0.538, 0.353], ["Sn", 0.7018, 0.3027, 0.4636], ["Hf", 0.5625, 0.4828, 0.8106], ["N", 0.0259, 0.3443, 0.0769], ["O", 0.0819, 0.6224, 0.2546], ["O", 0.4684, 0.5482, 0.5073], ["O", 0.8904, 0.8369, 0.1719], ["Hf", 0.572, 0.6945, 0.5831], ["O", 0.0781, 0.7896, 0.6255], ["O", 0.0605, 0.0053, 0.2163], ["Sn", 0.67, 0.0337, 0.5299], ["Sn", 0.0423, 0.2495, 0.9227], ["O", 0.4088, 0.3775, 0.7283]]}, "notes_on_the_results": {"known_limit": "Against 12 measured cases on GaN and SiC, ten of this method's conduction edges were within about 0.8 eV, as often high as low. MgO's was about 3 eV too low, and that of an oxide of Al and Ti 1.5 eV too high. So a change in the barrier for electrons between insulators was no better than predicting none. "}, "run_times": ["r²SCAN and HSE06 on the channel's crystal in our DFT code (4 atoms): 11 s on 16 vCPUs (Intel Xeon).", "melt, quench and vibrations of the glass with PET-MAD, 6 runs (107 atoms): 2,401 to 2,571 s each on 4 vCPUs (AMD EPYC).", "r²SCAN relaxation of the glass in our DFT code, 6 runs (107 atoms): 187 to 703 s each on 16 vCPUs (Intel Xeon).", "levels of the glass in our DFT code, once with HSE06 and twice with dielectric-dependent PBE0, 6 runs (107 atoms): 375 to 945 s each on 16 vCPUs (AMD EPYC, Intel Xeon).", "melt and quench of the insulator on the channel with PET-MAD, 10 runs (289 atoms): 753 to 5,205 s each on 16 vCPUs (AMD EPYC, Intel Xeon).", "r²SCAN relaxation of the stack in our DFT code, 10 runs (379 atoms): 431 to 2,331 s each on 16 vCPUs (AMD EPYC, Intel Xeon)."]}